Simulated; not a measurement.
{"formula": "Li7O2Cl3", "space_group": "I4/mmm", "property": "effective masses", "method": {"name": "r²SCAN without spin–orbit coupling or phonons, as the bare bands' conductivity masses, averaged over each edge's carriers at 300 K", "program": "The DFT code and BoltzTraP2 26.3.1", "known_error": "In our tests against HSE06 with spin–orbit coupling, r²SCAN's mean masses were 8% off for the electrons of 12 semiconductors and 13% off for the holes of nine, which were mostly too light."}, "notes": ["A carrier's mass is the harmonic mean over directions.", "The distance to the next band is the least at one k-point, among the states within 0.1 eV of the edge.", "Coordinates of k are in the reciprocal axes of the conventional cell.", "The remaining notes are on the crystal's structure and ground state.", "The gap in r²SCAN is typically 20 to 30% too narrow, by our tests."], "structure": {"cell": {"a": 3.826, "c": 20.431}, "sites": [["Li", "2a", 0, 0, 0], ["Li", "4e", 0, 0, 0.187], ["Li", "8g", 0, 0.5, 0.0948], ["O", "4e", 0, 0, 0.0944], ["Cl", "2b", 0, 0, 0.5], ["Cl", "4e", 0, 0, 0.3102]], "relaxed_in": "r²SCAN", "starting_structure": "a calculated one, made by putting other elements into a structure from the Materials Project or the Crystallography Open Database and relaxing it with the learned potential PET-OMat"}, "values": {"electron_mass_mₑ": 0.58, "electron_masses_by_direction_mₑ": {"in the ab plane": 0.56, "along c": 0.62}, "electron_density_of_states_mass_mₑ": 0.57, "effective_density_of_conduction_states_at_300_K_per_cm3": 1.1e+19, "conduction_bottom_at": "Γ", "distance_to_the_next_conduction_band_eV": 1.21, "hole_mass_mₑ": 2.8, "hole_masses_by_direction_mₑ": {"in the ab plane": 2.2, "along c": 5.2}, "hole_density_of_states_mass_mₑ": 6.2, "effective_density_of_valence_states_at_300_K_per_cm3": 3.9e+20, "valence_top_at": "zone-boundary point k = (0.5, 0.5, 0)", "distance_to_the_next_valence_band_eV": 0.0}, "ground_state": {"method": "r²SCAN", "program": "dft", "energy_above_hull_meV_per_atom": 19, "magnetic_order": "none"}, "run_times": {"this_property": ["r²SCAN single point with band energies (12 atoms, 72 k-points, bands at 45 k-points): 9 s on 4 vCPUs (Intel Xeon).", "r²SCAN single point with band energies, 4 runs (12 atoms, 72 k-points): from 5 s (bands at 257 k-points) to 13 s (bands at 320 k-points) on 16 vCPUs, summing to 32 s.", "BoltzTraP2, band interpolation and Boltzmann transport (12 atoms, 5 bands, 481 irreducible k-points): 6 s on 4 vCPUs (Intel Xeon).", "Together these used 9.5 vCPU-minutes."]}}